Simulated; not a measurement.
{"formula": "Fe3Ir5", "space_group": "Cmmm", "property": "electric field gradients and quadrupole couplings", "method": {"name": "r²SCAN", "program": "dft", "known_error": "These runs use the DFT code's usual PAW data, as the ground state did."}, "notes": ["The gradients are for atoms at rest. Vzz is the tensor's principal value of largest size. A coupling is the size of eQVzz/h, for the isotope's tabulated quadrupole moment Q (Stone, IAEA, INDC(NDS)-0833, 2021). A site's number counts its element's sites in the structure's order.", "Spin–orbit coupling is left out, which can move the gradients at and beside Ir. In our tests it moved some heavy elements' by next to nothing, and Bi's in Bi₂Se₃ by over half.", "The gradients are those of the magnetic state, whose order, uneven filling of the orbitals or slight distortion can give a site a gradient or an asymmetry that the structure's symmetry forbids. Where it makes a site's atoms differ, the largest is given. An NQR line leaves out the hyperfine field of that order, which would split it.", "The remaining notes are on the crystal's structure and ground state.", "r²SCAN puts the magnetic metals Cr, Fe and Co too low in energy beside many of their compounds, so one that has been made can seem unstable, most of all where that element is among its competing phases.", "r²SCAN can give a metal moments that are too large, or that the real one lacks, and can choose the wrong order."], "caution": "Some of these results are doubtful; see the notes after them.", "structure": {"cell": {"a": 7.229, "b": 7.791, "c": 3.857}, "sites": [["Fe", "2a", 0, 0, 0], ["Fe", "4j", 0, 0.2617, 0.5], ["Ir", "2b", 0.5, 0, 0], ["Ir", "4e", 0.25, 0.25, 0], ["Ir", "4h", 0.2377, 0, 0.5]], "relaxed_in": "r²SCAN", "starting_structure": "a calculated one from the Alexandria database"}, "values": {"sites": {"Fe1": {"Vzz_1e21_V_per_m2": 2.98, "asymmetry": 0.27}, "Fe2": {"Vzz_1e21_V_per_m2": 0.71, "asymmetry": 0.98}, "Ir1": {"Vzz_1e21_V_per_m2": 7.57, "asymmetry": 0.44, "Vzz_axis": "along c", "isotope": "191Ir", "quadrupole_coupling_size_MHz": 149, "highest_NQR_line_MHz": 77.0}, "Ir2": {"Vzz_1e21_V_per_m2": 9.17, "asymmetry": 0.67, "Vzz_axis": "at 46° to its shortest bond (to Fe)", "isotope": "191Ir", "quadrupole_coupling_size_MHz": 181, "highest_NQR_line_MHz": 97.1}, "Ir3": {"Vzz_1e21_V_per_m2": 8.19, "asymmetry": 0.91, "Vzz_axis": "along a", "isotope": "191Ir", "quadrupole_coupling_size_MHz": 162, "highest_NQR_line_MHz": 91.4}}}, "ground_state": {"method": "r²SCAN", "program": "dft", "energy_above_hull_meV_per_atom": 42, "magnetic_order": "antiferromagnetic"}, "notes_on_the_results": {"notes": ["By Löwdin's projections in the DFT code, Ir1's d orbitals hold 7.95 electrons, and dxy + dx²−y² − (dxz + dyz)/2 − dz² is −0.04, with z along the axis of Vzz; Ir2's d orbitals hold 8.03 electrons, and dxy + dx²−y² − (dxz + dyz)/2 − dz² is −0.10, with z along the axis of Vzz; Ir3's d orbitals hold 8.03 electrons, and dxy + dx²−y² − (dxz + dyz)/2 − dz² is −0.05, with z along the axis of Vzz. These counts move charge from anions to cations, so they compare only between sites with like neighbours, and to about 0.03 electron. A positive imbalance makes Vzz more positive, but uneven p orbitals, which aren't counted, often outweigh it.", "The gradient at Ir1, Ir2 and Ir3 is less sure than the known error says.", "At Fe1 and Fe2, a coarser mesh of k-points may change the gradient by up to a quarter, or by 0.04 × 10²¹ V/m² where it is small.", "Where the asymmetry is near 1, Vzz's sign and axis say little."]}, "run_times": {"this_property": ["r²SCAN single point with electric field gradients (16 atoms, 864 k-points, spin-polarised): 11 min on 16 vCPUs (Intel Xeon).", "r²SCAN single point with electric field gradients on a coarser k-mesh as a check (16 atoms, 448 k-points, spin-polarised): 1.9 min on 16 vCPUs (Intel Xeon).", "r²SCAN single point (16 atoms, 448 k-points, spin-polarised): 46 s on 16 vCPUs (AMD EPYC).", "Together these used 3.6 vCPU-hours."]}}